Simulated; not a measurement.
{"formula": "KCuHfF7", "space_group": "Cmcm", "property": "electric field gradients and quadrupole couplings", "method": {"name": "r²SCAN+U (U = 3 eV on Cu)", "program": "dft", "known_error": "In our tests on 74 crystals, none a known magnet or with a U, 83 quadrupole couplings lay typically 10% from the measured ones, but small ones can be far off, and in four salts with nearly degenerate d orbitals Fe's Mössbauer splittings were mostly 1.6 to 3 times too large."}, "notes": ["The gradients are for atoms at rest. Vzz is the tensor's principal value of largest size. A coupling is the size of eQVzz/h, for the isotope's tabulated quadrupole moment Q (Stone, IAEA, INDC(NDS)-0833, 2021). A site's number counts its element's sites in the structure's order.", "Spin–orbit coupling is left out, which can move the gradients at and beside Hf. In our tests it moved some heavy elements' by next to nothing, and Bi's in Bi₂Se₃ by over half.", "The gradients are those of the magnetic state, whose order, uneven filling of the orbitals or slight distortion can give a site a gradient or an asymmetry that the structure's symmetry forbids. Where it makes a site's atoms differ, the largest is given. An NQR line leaves out the hyperfine field of that order, which would split it.", "The remaining notes are on the crystal's structure and ground state.", "In our tests on five chlorides and bromides, the gap in r²SCAN with a U was up to 1.5 eV too narrow. We have tested no fluoride, whose gap may be several eV too narrow.", "r²SCAN+U can choose the wrong magnetic order, or give one to a crystal that really has none."], "caution": "The crystal's structure or ground state is in some doubt; see the notes after the results.", "values": {"sites": {"K": {"Vzz_1e21_V_per_m2": 2.08, "asymmetry": 0.51, "isotope": "39K", "quadrupole_coupling_size_MHz": 3.04, "highest_NQR_line_MHz": 1.58}, "Cu": {"Vzz_1e21_V_per_m2": -22.2, "asymmetry": 0.72, "Vzz_axis": "along a", "isotope": "63Cu", "quadrupole_coupling_size_MHz": 118, "highest_NQR_line_MHz": 64.0}, "Hf": {"Vzz_1e21_V_per_m2": -19.9, "asymmetry": 0.62, "isotope": "177Hf", "quadrupole_coupling_size_MHz": 1625, "highest_NQR_line_MHz": 334}, "F1": {"Vzz_1e21_V_per_m2": 16.3, "asymmetry": 0.13}, "F2": {"Vzz_1e21_V_per_m2": 11.5, "asymmetry": 0.37}, "F3": {"Vzz_1e21_V_per_m2": 5.13, "asymmetry": 0.72}, "F4": {"Vzz_1e21_V_per_m2": 7.94, "asymmetry": 0.72}, "F5": {"Vzz_1e21_V_per_m2": 5.79, "asymmetry": 0.19}, "F6": {"Vzz_1e21_V_per_m2": 5.89, "asymmetry": 0.13}, "F7": {"Vzz_1e21_V_per_m2": 6.26, "asymmetry": 0.29}}}, "structure": {"cell": {"a": 8.252, "b": 12.728, "c": 10.053}, "sites": [["K", "8g", 0.2371, 0.0985, 0.25], ["Cu", "8f", 0, 0.1351, 0.5705], ["Hf", "8f", 0, 0.3663, 0.0693], ["F", "4a", 0, 0, 0], ["F", "4c", 0, 0.921, 0.25], ["F", "8f", 0, 0.2074, 0.1125], ["F", "8f", 0, 0.2787, 0.6139], ["F", "8f", 0, 0.4744, 0.6127], ["F", "8g", 0.1407, 0.3662, 0.25], ["F", "16h", 0.233, 0.373, 0.0139]], "relaxed_in": "r²SCAN+U (U = 3 eV on Cu)", "starting_structure": "a measured one from the Crystallography Open Database"}, "ground_state": {"method": "r²SCAN+U", "program": "dft", "energy_above_hull_meV_per_atom": 1, "magnetic_order": "antiferromagnetic"}, "notes_on_the_results": {"notes": ["By Löwdin's projections, Cu's d orbitals hold 9.14 electrons, and dxy + dx²−y² − (dxz + dyz)/2 − dz² is −0.73, with z along the axis of Vzz. These counts move charge from anions to cations, so they compare only between sites with like neighbours, and to about 0.03 electron. A positive imbalance makes Vzz more positive, but uneven p orbitals, which aren't counted, often outweigh it.", "The remaining notes are on the crystal's structure and ground state.", "The electrons with a U may settle in several states, and this is the lowest that a search found in this cell."]}, "run_times": {"this_property": ["r²SCAN+U single point with electric field gradients (40 atoms, 96 k-points, spin-polarised): 2.8 min on 16 vCPUs (AMD EPYC).", "r²SCAN+U single point (40 atoms, 96 k-points, spin-polarised): 3.4 min on 16 vCPUs (AMD EPYC).", "Together these used 1.7 vCPU-hours."]}}